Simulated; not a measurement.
{"formula": "Sr2CoTaO6", "space_group": "Fm-3m", "property": "point defect", "of": {"defect": "Ta on Co's site"}, "method": {"name": "HSE06 supercell at one k-point, with the atoms held where r²SCAN left them after a search in PBEsol, and corrected for its size", "program": "VASP 6.6.1, with our DFT code for the band gap and the permittivities, and pydefect 0.10.1 for the correction"}, "notes": ["Charges from +2 to 0 were calculated, in a supercell of 60 atoms whose images lie 9.5 Å apart. There, at one mean-value k-point, away from Γ, VASP relaxed nine defect structures with PBEsol, and then, with r²SCAN, the best at each charge that the defect held. A relaxation stops, often at its first step in the second functional, once it is predicted to gain under 4 meV more in the first or 8 meV in the second, and that gain is counted. One that runs out of steps may have up to 50 meV left. The size correction (after Kumagai and Oba) uses a static permittivity of 21.", "Where Ta has a partly filled d or f shell, its levels are less sure, since its structures and spins come from semilocal functionals, and a hybrid too can misplace such a shell.", "Only the nearest neighbours are listed, so longer bonds may be left out. The host's Co may turn high-spin beside a defect, which wasn't sought, so lower states may have been missed.", "HSE06 may make the gap of a non-magnetic compound of Co far too wide, as it does pyrite's by over 1 eV, so levels may lie nearer one edge or both than is given.", "The remaining notes are on the crystal's structure and ground state.", "The gap in r²SCAN is typically 20 to 30% too narrow, by our tests."], "caution": "Some of these results are doubtful; see the notes after them.", "values": {"host_band_gap_eV": 3.98, "stable_charges": null, "transition_levels": [{"charges": "+2/+1", "above_valence_band_eV": 3.05, "below_conduction_band_eV": 0.93}, {"charges": "+1/0", "above_valence_band_eV": null, "below_conduction_band_eV": null}]}, "structure": {"cell": {"a": 7.765}, "sites": [["Sr", "8c", 0.25, 0.25, 0.25], ["Co", "4a", 0, 0, 0], ["Ta", "4b", 0.5, 0.5, 0.5], ["O", "24e", 0.2461, 0, 0]], "relaxed_in": "r²SCAN", "starting_structure": "a calculated one from the Open Quantum Materials Database"}, "ground_state": {"method": "r²SCAN", "program": "our DFT code", "energy_above_hull_meV_per_atom": 0, "magnetic_order": "none"}, "notes_on_the_results": {"notes": ["VASP then ran HSE06 on two of the defect's structures and on the perfect cell, with the atoms held. Those are the states that were stable in r²SCAN or might become so, with any other spin that lay lowest in PBEsol but that neither of the two could hold, and the hybrid hasn't tested any other charge. The valence-band top is the perfect cell's highest level, moved by r²SCAN's step from its k-point to the true top, and the gap of 4.0 eV is HSE06's by our DFT code. These values leave out spin–orbit coupling, which narrows the ground state's gap by 0.03 eV.", "The study in r²SCAN has these doubts. At a charge of 0 no state was found that holds the electron tightly, but it may well trap itself on Co, so that charge's energy and levels aren't settled. Whether the perfect crystal traps an electron as deeply isn't known. The hybrid ran only on its structures, so a level beside a charge of 0 isn't settled here either.", "As the Fermi level rises through the gap, the defect's charge seems to go from +2 to +1, then 0. (+2/+1) lies 3.05 eV above the valence-band top and 0.93 eV below the conduction-band bottom. (+1/0) isn't settled: at a charge of 0, a further electron may well be held like the one before it, but this method can't show by how much. It isn't known whether the defect can turn negative.", "Counting from the valence-band top, the study from r²SCAN's energies, in the same gap, has (+2/+1) at 3.48 eV; (+1/0) not settled. That study's energy at a charge of +1 isn't plain r²SCAN's, whose self-interaction tends to spread a carrier. The trapped electron's energy is taken from its orbital, as calculated in the same structure without that carrier. Not all of that study's levels are settled.", "At a charge of +2, it has 6 O at 1.95 Å, where Co had 6 O at 1.91 Å. At a charge of +1, with one unpaired electron and 86% of the atoms' spin on one Co, it has 6 O at 1.94 Å, where Co had 6 O at 1.91 Å.", "With self-interaction taken out, the study in r²SCAN traps an electron 0.50 eV from the conduction-band bottom, at a charge of +1. Methods can differ by half an eV or more on such a carrier, even on one structure."], "on_the_method": {"known_error": "This sort of defect wasn't checked systematically, but donors' levels deeper than 0.1 eV were 0.3 eV from measured ones on average, and anion vacancies' 0.5 eV."}}, "run_times": {"this_property": ["Our DFT code, r²SCAN single point (10 atoms, 5×5×5 k-mesh): 5 s on 4 vCPUs (AMD EPYC).", "Our DFT code, HSE06 single point with band energies (10 atoms, 5×5×5 k-mesh, bands at 1 k-point): 11 s on 16 vCPUs (AMD EPYC).", "Our DFT code, r²SCAN single point with band energies (10 atoms, 6×6×6 k-mesh, bands at 4 k-points): 6 s on 4 vCPUs (AMD EPYC).", "Our DFT code, r²SCAN DFPT Γ-point phonons, permittivity and Born charges with their ground state (10 atoms, 5×5×5 k-mesh, further k-points of its own for the field's response): 27 s on 16 vCPUs (AMD EPYC).", "pydefect, finite-size charge corrections, 14 runs: 2 to 4 s each on 4 vCPUs (AMD EPYC), summing to 45 s.", "Its runs, timed or not, include those on the perfect crystal, and the semilocal search for the defect's structures."]}}